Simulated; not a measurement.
{"formula": "CaPd2Au", "space_group": "R-3m", "property": "relaxed structure and formation energy", "method": {"name": "r²SCAN", "program": "dft", "known_error": "On alloys and other crystals with few anions or none in our tests, it missed measured formation enthalpies by 0.05 eV per atom and volumes by 1.5% on average. Its competing phases and elements may have used any of our builds. Put on one zero, their energies agreed within 0.13 meV per atom in nine of ten, but about one magnetic run in fifty ended in another state."}, "notes": ["A learned potential took the relaxation's first steps, and DFT finished it. No distortion of lower symmetry was looked for, except any that an order of spins or orbitals brings, so the crystal may be unstable against one.", "The values with spin–orbit coupling rest on a further run, with no atom moved. All the others leave it out.", "The hull is built from a list of measured and predicted phases of these elements, in the same method. Most of those were relaxed by a learned potential and then loosely by DFT, which in a few left the potential's cell as it was.", "In our tests the cohesive energies of 22 transition metals missed by 0.4 eV per atom on average, and a compound carries its elements' errors in proportion.", "The states at the Fermi level are averaged over about 0.1 eV.", "A label such as Ca1 counts that element's sites, in the structure's order.", "The formation energy is relative to fcc Ca, fcc Pd (ferromagnetic in r²SCAN, unlike the real metal; the moments lower that metal by about 10 meV per Pd atom) and fcc Au."], "structure": {"cell": {"a": 5.439, "c": 26.831}, "sites": [["Ca", "3a", 0, 0, 0], ["Ca", "6c", 0, 0, 0.1389], ["Pd", "18h", 0.1649, 0.8351, 0.2485], ["Au", "3b", 0, 0, 0.5], ["Au", "6c", 0, 0, 0.3332]], "relaxed_in": "r²SCAN", "before_relaxation": {"source": "a guess, made by putting other elements into another crystal's structure, and relaxing or resizing it with learned potentials", "space_group": "R-3m", "cell": {"a": 5.46, "c": 26.622}, "sites": [["Ca", "3a", 0, 0, 0], ["Ca", "6c", 0, 0, 0.1395], ["Pd", "18h", 0.1645, 0.8355, 0.2484], ["Au", "3b", 0, 0, 0.5], ["Au", "6c", 0, 0, 0.3332]]}}, "values": {"formation_energy_eV_per_atom": -0.644, "energy_above_hull_meV_per_atom": 0, "cohesive_energy_eV_per_atom": 4.07, "band_gap_eV": 0.0, "states_at_fermi_level_per_eV_per_atom": 0.39, "unenhanced_sommerfeld_coefficient_mJ_per_K2_per_mol_of_atoms": 0.92, "density_g_per_cm3": 9.78, "volume_Å3_per_atom": 19.1, "magnetic_order": "none", "formation_energy_with_spin_orbit_eV_per_atom": -0.646, "band_gap_with_spin_orbit_eV": 0.0, "states_at_fermi_level_with_spin_orbit_per_eV_per_atom": 0.4, "dimensions_of_bonding": 3, "is_polar": false, "nearest_neighbours_Å": {"Pd–Pd": 2.69, "Pd–Au": 2.71, "Ca–Pd": 3.08, "Ca–Au": 3.14}, "neighbours": {"Ca1": "6 Au at 3.14 Å, 12 Pd at 3.55 Å and 2 Ca at 3.73 Å", "Ca2": "9 Pd (6 at 3.08 and 3 at 3.33 Å), 3 Au at 3.23 Å and 4 Ca (3 at 3.48 and 1 at 3.73 Å)", "Pd": "4 Pd (2 at 2.69 and 2 at 2.75 Å), 3 Au (1 at 2.71, 1 at 2.75 and 1 at 2.78 Å) and 5 Ca (2 at 3.08, 1 at 3.33 and 2 at 3.55 Å) [icosahedron]", "Au1": "6 Pd at 2.71 Å and 6 Ca at 3.23 Å [icosahedron]", "Au2": "6 Pd (3 at 2.75 and 3 at 2.78 Å), 3 Ca at 3.14 Å and 3 Au at 3.14 Å"}, "lowest_mixture_of_other_formulas": [{"formula": "Ca3Pd7Au2", "space_group": "R-3m", "share_of_atoms": 0.6, "formation_energy_eV_per_atom": -0.622, "structure_is_from": "Alexandria"}, {"formula": "Ca2Pd3Au4", "space_group": "Fmmm", "share_of_atoms": 0.3, "formation_energy_eV_per_atom": -0.624, "structure_is_from": "Alexandria"}, {"formula": "Ca2Pd3Au", "space_group": "R-3m", "share_of_atoms": 0.1, "formation_energy_eV_per_atom": -0.747, "structure_is_from": "Alexandria"}], "energy_above_that_mixture_meV_per_atom": -10}, "notes_on_the_results": {"notes": ["Learned potentials relaxed some other structures of this formula and put them higher, and DFT didn't calculate them, so one may still be lower. The nearest are in space groups P4/mmm and Fm-3m, and are estimated to lie about 20 and 105 meV per atom higher.", "The relaxed crystal is itself among the listed phases, one built by analogy with a form of SrPd₂Au.", "No lower state came from starting with parallel spins."]}, "run_times": {"relaxation_and_ground_state": ["The learned potential PET-MAD, first guess at the structure, which DFT may not use (12 atoms): 12 s on 4 vCPUs (AMD EPYC).", "r²SCAN single point, 5 runs (12 atoms): from 12 s (49 k-points, spin-polarised) to 32 s (500 k-points) on 4 vCPUs (AMD EPYC), summing to 1.7 min.", "r²SCAN relaxation, 2 runs (12 atoms): 15 s (196 k-points, 5 steps) and 15 s (500 k-points, 4 steps) on 16 vCPUs (AMD EPYC).", "r²SCAN single point with band energies (12 atoms, 196 k-points, bands at 98 k-points): 14 s on 16 vCPUs (AMD EPYC).", "r²SCAN single point with density of states (12 atoms, 108 k-points, 864-point k-mesh for the density of states): 12 s on 16 vCPUs (AMD EPYC).", "r²SCAN+SOC single point with density of states (12 atoms, 108 k-points, 864-point k-mesh for the density of states): 33 s on 16 vCPUs (AMD EPYC).", "Together these used 31 vCPU-minutes."]}}